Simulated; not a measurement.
{"formula": "Ba3CaS4", "space_group": "Cmmm", "property": "band gap", "method": {"name": "HSE06, without phonons or spin–orbit coupling, but for the values that name the coupling", "program": "dft", "known_error": "In our tests on 150 semiconductors to which it gave 1 to 4 eV, HSE06 missed the measured gap by 0.3 eV on average, and was up to about 1 eV too narrow in ionic ones."}, "notes": ["Coordinates of k are in the reciprocal axes of the conventional cell."], "values": {"band_gap_eV": 3.03, "gap_type": "indirect", "valence_top_at": "Γ", "conduction_bottom_at": "zone-boundary point k = (0, 1, 0.5)", "least_direct_gap_eV": 3.07, "least_direct_gap_at": "Γ", "band_gap_with_spin_orbit_eV": 2.98}, "structure": {"cell": {"a": 8.818, "b": 12.45, "c": 4.403}, "sites": [["Ba", "2a", 0, 0, 0], ["Ba", "4f", 0.25, 0.25, 0.5], ["Ca", "2b", 0.5, 0, 0], ["S", "4h", 0.2669, 0, 0.5], ["S", "4i", 0, 0.2598, 0]], "relaxed_in": "r²SCAN+rVV10", "starting_structure": "a calculated one from the Alexandria database"}, "ground_state": {"method": "r²SCAN+rVV10", "program": "dft", "energy_above_hull_meV_per_atom": 56, "band_gap_eV": 2.41, "magnetic_order": "none"}, "notes_on_the_results": {"notes": ["The gap with spin–orbit coupling is HSE06's, less the 0.05 eV that the coupling takes from the gap in r²SCAN on this structure."]}, "run_times": {"this_property": ["HSE06 single point with band energies (8 atoms, 45 k-points, bands at 5 k-points): 12 s on 16 vCPUs (AMD EPYC).", "r²SCAN single point, 2 runs (8 atoms): 7 s (45 k-points) and 11 s (144 k-points) on 4 vCPUs (AMD EPYC).", "r²SCAN single point with band energies, 2 runs (8 atoms, 45 k-points): 13 s (bands at 27 k-points) and 14 s (bands at 72 k-points) on 4 vCPUs (AMD EPYC).", "r²SCAN+SOC single point with band energies (8 atoms, 45 k-points, with a search for the band edges over many further k-points): 8 s on 16 vCPUs (AMD EPYC).", "Together these used 8.3 vCPU-minutes.", "Of these, the runs added for a study of the band edges with spin–orbit coupling (methods run: r²SCAN, r²SCAN+SOC) used 5.1 vCPU-minutes.", "A calculation may also rest on runs that weren't added for it."]}}